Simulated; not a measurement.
{"material": "amorphous Si₅₈P₁₆Ti₁₅B₁₁ oxide", "nominal_atomic_percent": {"B": 3.64, "O": 66.94, "P": 5.29, "Si": 19.17, "Ti": 4.96}, "how_its_cells_were_made": "The learned potential PET-MAD-S 1.6 cooled 6 melts of about 99 atoms (starting temperature 4300 to 4500 K) at 120 K/ps, with its pressure corrected to DFT's, to 45% of their starting temperature, and then to 300 K in a few ps. VASP, in r²SCAN+rVV10 without spin, then relaxed each glass's atoms and volume at 0 K. Springs kept the hot anions from pairing. So fast a quench leaves more disorder than a real glass has, and the composition may really crystallise or unmix.", "caution": "Some of these results are doubtful; see the notes after them.", "cell": "Number 1 of 6. One cell's values scatter about the glass's.", "atoms_in_the_cell": {"B": 3, "O": 65, "P": 5, "Si": 19, "Ti": 5}, "structure": {"method": "A learned potential's quench, last relaxed in r²SCAN+rVV10 by our DFT code.", "cubic_cell_side_angstrom": 10.843, "positions_angstrom": {"B": [[0.2, 10.83, 8.86], [2.89, 5.53, 3.72], [8.63, 7.57, 5.77]], "O": [[7.74, 3.56, 0.53], [8.02, 3.93, 5.43], [4.75, 4.04, 5.16], [4.35, 8.06, 1.98], [10.52, 3.25, 10.06], [8.34, 1.77, 6.72], [5.99, 9.22, 3.81], [0.5, 8.29, 0.4], [1.02, 0.02, 4.74], [1.35, 5.16, 9.73], [8.93, 8.96, 10.63], [3.25, 7.36, 8.16], [4.19, 2.12, 3.27], [3.62, 1.34, 7.46], [1.56, 6.21, 1.38], [6.44, 8.61, 0.64], [4.87, 0.43, 9.51], [4.13, 8.65, 10.42], [6.13, 3.14, 7.24], [10.34, 4.85, 7.92], [10.2, 5.31, 4.03], [8.32, 10.23, 7.68], [1.35, 2.91, 8.12], [7.81, 10.44, 5.05], [6.38, 4.73, 9.63], [0.32, 0.81, 9.98], [2.74, 4.36, 3.32], [10.5, 2.33, 4.91], [8.04, 5.57, 2.94], [3.58, 9.69, 7.77], [9.92, 6.96, 2.16], [4.81, 10.4, 1.16], [8.89, 1.55, 9.25], [1.43, 1.97, 3.01], [6.1, 3.86, 3.02], [0.25, 9.51, 9.01], [3.51, 3.9, 7.38], [5.74, 2.02, 0.68], [10.63, 0.56, 7.67], [3.19, 1.42, 0.69], [9.53, 1.62, 0.86], [8.78, 7.46, 4.37], [3.04, 6.73, 4.12], [8.2, 9.47, 2.4], [6.28, 2.0, 4.98], [7.54, 8.23, 6.28], [6.9, 0.78, 2.83], [6.23, 5.54, 1.11], [5.68, 6.47, 3.63], [2.12, 2.3, 5.63], [2.01, 8.45, 6.26], [5.48, 5.6, 7.23], [2.69, 3.93, 0.78], [1.0, 8.33, 3.04], [4.5, 8.06, 6.03], [9.64, 7.02, 6.49], [7.94, 6.03, 7.99], [10.16, 7.18, 9.08], [3.6, 6.11, 10.45], [3.36, 9.46, 4.04], [8.38, 5.9, 10.67], [5.73, 7.2, 9.13], [5.87, 10.52, 7.03], [7.5, 0.2, 0.36], [8.58, 2.74, 2.89]], "P": [[10.0, 1.82, 10.32], [3.36, 8.37, 6.97], [4.94, 8.91, 0.89], [7.3, 4.93, 0.08], [9.28, 6.34, 3.41]], "Si": [[4.66, 0.94, 0.23], [7.28, 9.85, 6.48], [10.33, 8.47, 10.01], [6.45, 5.89, 8.48], [4.58, 0.14, 7.95], [2.29, 5.34, 0.2], [0.52, 4.06, 8.9], [4.95, 4.17, 6.75], [6.41, 5.4, 2.72], [9.03, 0.83, 7.77], [1.07, 1.64, 4.56], [2.61, 2.57, 7.14], [4.17, 7.27, 9.53], [7.21, 2.71, 6.1], [5.29, 2.94, 4.08], [7.24, 10.23, 3.52], [7.83, 9.55, 0.8], [0.62, 7.46, 1.76], [9.52, 6.26, 7.94]], "Ti": [[2.86, 2.61, 2.1], [7.48, 1.8, 1.38], [1.73, 9.22, 4.48], [9.34, 3.51, 4.18], [4.66, 8.02, 3.97]]}}, "density": {"method": "The volume that VASP's r²SCAN+rVV10 gave after the learned potential's quench.", "known_error": "It was 4% from the measured density (root mean square) in 45 oxide glasses and dense films.", "g_per_cm3": 2.61}, "thermal_conductivity": {"method": "Calculated by the harmonic theory of Allen and Feldman, in r²SCAN+rVV10 without spin, by our plane-wave PAW DFT code. That relaxed the cell's atoms again at its volume, to 0.003 eV/Å, and found its force constants by perturbation theory, at 500 eV and Γ. They were interpolated to 4×4×4 wavevectors, with the long-ranged forces of the Born charges. A mode's diffusivity sums its couplings to the others by the heat flux, and we gave that sum's delta function a Gaussian's standard deviation of 1.5 meV, which is four spacings of the lower half of the modes. The modes have Bose–Einstein statistics, and the structure is frozen at every temperature. Anharmonicity, the long free paths of sound waves, any electrons' heat and a film's interfaces are left out.", "known_error": "It usually reads low, and it failed its check on films. For about 55 bulk oxide glasses at room temperature, it gave a median 0.8 of the measured value, and 0.65 to 1.1 for eight in ten. About a quarter of those were measured as diffusivities, which we multiplied by our own heat capacities. For 19 oxide and nitride films the median was 0.8 too, but that range was 0.5 to 1.6, and it predicted the changes between one laboratory's films no better than assuming none. In–Zn and In–Ga–Zn oxides read 0.45 to 0.75, and no oxide of Hf or Zr could be checked. Other temperatures are nearly unchecked, and the cold values can be much lower still, as Si₃N₄'s was at 100 K.", "at_300_k_w_per_m_k": 0.918, "along_x_y_and_z_at_300_k_w_per_m_k": [0.803, 0.934, 1.02], "by_temperature_w_per_m_k": {"100 K": 0.465, "150 K": 0.645, "200 K": 0.767, "250 K": 0.853, "300 K": 0.918, "400 K": 1.01, "500 K": 1.07, "600 K": 1.1}}, "dielectric_response": {"method": "Perturbation theory in r²SCAN+rVV10 by our DFT code, on a shifted 2×2×2 mesh, with the ions' part from the harmonic modes at Γ. One soft mode can dominate that part in a cell.", "known_error": "These weren't themselves checked against measurements. In 356 oxide cells both constants were a median 2% above those of a method in VASP, whose static constant erred by about 25% against measured oxides. That one was 1.6 to 1.8 times too high for five of nine films with much La or Zr, and only 0.4 to 0.6 of the four highest measured constants, those of Nb₂O₅, SrTa₂O₆, LaLuO₃ and a bismuth borate.", "electronic_dielectric_constant": 2.62, "static_dielectric_constant": 5.51, "mean_born_charges_e": {"B": 2.12, "O": -1.73, "P": 3.66, "Si": 3.49, "Ti": 4.25}}, "notes_on_the_results": {"caution": ["In this cell, as last relaxed in r²SCAN+rVV10 by our DFT code, boron has only two neighbours within 2 Å at 1 of 3 sites. The learned potential's fast quench often leaves such atoms, which a real glass needn't have. In r²SCAN+rVV10, cells with them typically have a harmonic mode at 1,800 to 2,100 cm⁻¹, which cells without them lack."]}, "run_times": ["r²SCAN+rVV10 relaxation, perturbation theory with a field and Allen–Feldman sums in our DFT code (97 atoms): 463 s on 16 vCPUs (AMD EPYC)."]}